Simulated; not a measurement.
{"formula": "TeO2", "space_group": "P4_12_12", "property": "point defect", "of": {"defect": "Ni on Te's site"}, "method": {"name": "HSE06 supercell at one k-point, with the atoms held where r²SCAN left them after a search in PBEsol, and corrected for its size", "program": "VASP 6.6.1, with our DFT code for the band gap and the permittivities, and pydefect 0.10.1 for the correction", "known_error": "Twelve levels of V to Ni in five semiconductors, none an oxide or halide, lay 0.2 eV too near the valence band on average and up to 0.75."}, "notes": ["Charges from +4 to −4 were calculated, in a supercell of 48 atoms whose images lie 9.7 Å apart. There, at one mean-value k-point, away from Γ, VASP relaxed 43 defect structures with PBEsol, and then, with r²SCAN, the best at each charge that the defect held. A relaxation stops, often at its first step in the second functional, once it is predicted to gain under 4 meV more in the first or 8 meV in the second, and that gain is counted. One that runs out of steps may have up to 50 meV left. The size correction (after Kumagai and Oba) uses a static permittivity of 20 to 24 by axis.", "Only the nearest neighbours are listed, so longer bonds may be left out.", "The remaining notes are on the crystal's structure and ground state.", "The gap in r²SCAN is typically 20 to 30% too narrow, by our tests."], "caution": "Some of these results are doubtful; see the notes after them.", "values": {"host_band_gap_eV": 4.16, "stable_charges": [3, -1, -2, -3], "transition_levels": [{"charges": "+3/-1", "above_valence_band_eV": 0.67, "below_conduction_band_eV": 3.49}, {"charges": "-1/-2", "above_valence_band_eV": 0.68, "below_conduction_band_eV": 3.48}, {"charges": "-2/-3", "above_valence_band_eV": 3.93, "below_conduction_band_eV": 0.23}]}, "structure": {"cell": {"a": 4.845, "c": 7.704}, "sites": [["Te", "4a", 0.0299, 0.0299, 0], ["O", "8b", 0.1388, 0.262, 0.184]], "relaxed_in": "r²SCAN", "starting_structure": "a measured one from the Crystallography Open Database"}, "ground_state": {"method": "r²SCAN", "program": "our DFT code", "energy_above_hull_meV_per_atom": 0, "magnetic_order": "none"}, "notes_on_the_results": {"notes": ["VASP then ran HSE06 on ten of the defect's structures and on the perfect cell, with the atoms held. Those are the states that were stable in r²SCAN or might become so, and the hybrid hasn't tested any other charge. The valence-band top is the perfect cell's highest level, moved by r²SCAN's step from its k-point to the true top, and the gap of 4.2 eV is HSE06's by our DFT code. These values leave out spin–orbit coupling, which narrows the ground state's gap by 0.09 eV.", "As the Fermi level rises through the gap, the defect's charge goes from +3 to −1, then −2, then −3. (+3/−1) lies 0.67 eV above the valence-band top and 3.49 eV below the conduction-band bottom. It takes more than one electron at once (negative U), and there the charge +2 lies 0.58 eV higher, +1 lies 0.75 eV higher and 0 lies 0.36 eV higher. (−1/−2) lies 0.68 eV above the valence-band top and 3.48 eV below the conduction-band bottom. (−2/−3) lies 3.93 eV above the valence-band top and 0.23 eV below the conduction-band bottom.", "Counting from the valence-band top, the study from r²SCAN's energies, in the same gap, has (+3/+2) at 0.30 eV; (+2/+1) at 0.39 eV; (+1/0) at 0.53 eV; (0/−1) at 0.73 eV; (−1/−2) at 1.18 eV; (−2/−3) at 3.55 eV. Not all of that study's levels are settled.", "At a charge of −2, with two unpaired electrons and 89% of the atoms' spin on one Ni, it has 4 O at 1.91 to 2.01 Å, where Te had 4 O at 1.88 to 2.13 Å, and lies 0.3 Å off the site. At a charge of −3, with one unpaired electron and 91% of the atoms' spin on one Ni, it has 4 O at 1.93 to 2.08 Å, where Te had 4 O at 1.88 to 2.13 Å, and lies 0.8 Å off the site. At a charge of −1, with one unpaired electron and 82% of the atoms' spin on one Ni, it has 4 O at 1.83 to 1.90 Å, where Te had 4 O at 1.88 to 2.13 Å, and lies 0.5 Å off the site. At a charge of +3, with five unpaired electrons and 58% of the atoms' spin on one Ni and one O, it has 4 O at 1.85 to 1.98 Å, where Te had 4 O at 1.88 to 2.13 Å, and lies 0.7 Å off the site, and one O atom has moved 1.5 Å off its site.", "At a charge of +3, HSE06 leaves a force of 2.3 eV/Å, net of any in the perfect cell, on an atom, so that state might gain up to some tenths of an eV by relaxing. At a charge of +3 a carrier has a wide orbital, which in so small a cell gains up to 0.18 eV too much by exchange with itself, so it may be bound that much less.", "Where Ni has a partly filled d or f shell, its levels are less sure, since its structures and spins are r²SCAN's, and a hybrid too can misplace such a shell. That near the conduction-band bottom, and at so high a charge, (−2/−3) may not lie in the gap at all, given the error of the correction for the cell's size. Not every starting structure settled in the search for a distortion that traps a hole at a charge of −4, so a lower state at a charge of −3 may have been missed.", "In the study in r²SCAN, the last electron at a charge of −3 is bound hardly more deeply, if at all, than one that traps itself in the perfect crystal, which gains 0.48 eV with its self-interaction avoided. So it may belong or pass to the host, and that charge may not be stable. HSE06 often makes so wide a gap too narrow, by a few tenths of an eV or, in the widest, by over 2 eV, so levels may lie further from one edge or both than is given, and one just inside the true gap may be missed.", "Another form of this crystal is 1 meV per atom lower, so this one may be unstable to a distortion that this supercell can't hold."]}, "run_times": {"this_property": ["Our DFT code, r²SCAN single point (12 atoms, 75 k-points): 4 s on 4 vCPUs (AMD EPYC).", "Our DFT code, HSE06 single point with band energies (12 atoms, 32 k-points, bands at 2 k-points): 31 s on 16 vCPUs (Intel Xeon).", "Our DFT code, r²SCAN single point with band energies (12 atoms, 108 k-points, bands at 4 k-points): 9 s on 4 vCPUs (Intel Xeon).", "Our DFT code, r²SCAN DFPT Γ-point phonons, permittivity and Born charges with their ground state (12 atoms, 75 k-points, 75-point k-mesh for the density and further k-points of its own for the field's response): 18 s on 16 vCPUs (AMD EPYC).", "pydefect, finite-size charge corrections, 68 runs: 1 to 3 s each on 4 vCPUs, summing to 2.3 min.", "Its runs, timed or not, include those on the perfect crystal, and the semilocal search for the defect's structures."]}}